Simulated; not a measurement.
{"formula": "LaNi4Si4", "space_group": "I4/m", "property": "orbital make-up of the electronic states", "method": {"name": "r²SCAN, with Löwdin's projections of the states", "program": "our DFT code", "known_error": "In our tests on 61 crystals, our DFT code and VASP agreed within 0.05 eV on a centre and 1 point on a share nine times in ten, but another choice of orbitals often changes a share by 10 to 60% of itself, and typically moves a centre by 0.1 eV, or by 0.3 for an early metal's d and 0.7 for a metal's p."}, "notes": ["Our DFT code projects the states on free atoms' orbitals, made orthogonal by Löwdin's method, and our own script averages over energy, so counts and shares are approximate.", "A shell's centre is the mean energy of the middle 80% of its filled states, over all its element's atoms, and its marks are the means around their 10% and 90% points. Its count includes its share of the bonds, so a formally empty shell has one too.", "Energies are from the Fermi level, and states are counted down to −12 eV, or −17 for La 5d and Si 3p. A shell may have gaps between its marks, so its centre is a mean and needn't be a level. Weight in a distant band can pull a mark far out, and the centre too.", "Densities of states are of both spins, and are converged to about 5%, except beside narrow peaks and in dips. Those at the Fermi level are averaged over about 0.1 eV, so beside a steep edge they take in its tail.", "The rest of the states lies in shells that aren't named, such as most elements' outer s, or in no orbital, as between the atoms. Most metals' empty p shells aren't projected on, so their neighbours' counts and shares take in part of that weight.", "The d shell of La is wide enough to take in part of the neighbours' states, so its weight in the filled states and at the Fermi level can be too high.", "The f shell of La is empty in the free atom, so its count is mixed in from other states, and its weight in the filled states and at the Fermi level depends much on the projection."], "structure": {"cell": {"a": 7.859, "c": 4.297}, "sites": [["La", "2a", 0, 0, 0], ["Ni", "8h", 0.1867, 0.326, 0], ["Si", "8h", 0.1218, 0.6085, 0]], "relaxed_in": "r²SCAN", "starting_structure": "a calculated one from the Alexandria database"}, "values": {"filled_shells": {"La 5d": {"electrons_per_atom": 2.2, "centre_eV": -2.82, "lower_mark_eV": -7.7, "upper_mark_eV": -0.2}, "La 4f": {"electrons_per_atom": 0.2, "centre_eV": -2.51, "lower_mark_eV": -5.6, "upper_mark_eV": -0.5}, "Ni 3d": {"electrons_per_atom": 8.9, "centre_eV": -2.77, "lower_mark_eV": -4.5, "upper_mark_eV": -1.6}, "Si 3p": {"electrons_per_atom": 2.9, "centre_eV": -4.63, "lower_mark_eV": -9.3, "upper_mark_eV": -1.4}}, "states_at_the_fermi_level_per_eV_per_atom": 0.4, "mean_states_per_eV_per_atom_in_ranges_from_the_fermi_level": {"−1.5 to 0 eV": 0.35, "−0.3 to 0 eV": 0.37, "0 to 0.3 eV": 0.38, "0 to 1.5 eV": 0.38}, "shares_at_the_fermi_level_percent": {"La 5d": 37, "Ni 3d": 26, "Si 3p": 20, "La 4f": 2, "the rest": 14}, "states_at_the_fermi_level_per_eV_per_atom_of_its_element": {"La 5d": 1.32, "La 4f": 0.073, "Ni 3d": 0.24, "Si 3p": 0.18}}, "ground_state": {"method": "r²SCAN", "program": "our DFT code", "energy_above_hull_meV_per_atom": 74, "magnetic_order": "none"}, "notes_on_the_results": {"notes": ["Within 1.5 eV of the Fermi level the density of states, per eV and atom and averaged over about 0.1 eV, is highest (0.67) at the lower end of that range. Within 1.5 eV of the Fermi level it is lowest (0.25) at −0.70 eV."]}, "run_times": {"this_property": ["Our DFT code, r²SCAN single point with density of states (9 atoms, 10×10×10 k-mesh, 17×17×17 k-mesh for the density of states): 26 s on 16 vCPUs (AMD EPYC)."]}}